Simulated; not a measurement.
{"formula": "InCrF3", "space_group": "P-1", "property": "magnetic ground state among collinear orders", "method": {"name": "r²SCAN+U+rVV10 (U = 1 eV on Cr)", "program": "dft", "known_error": "On oxides and halides with a U in our tests, it told rightly whether a magnet has a net moment or is an antiferromagnet in 158 of 184, missed measured ordered moments by 0.3 μB on average, and gave an order to 10 of 11 that really have none. Its competing phases and elements may have used one too. Put on one zero, their energies agreed within 0.13 meV per atom in nine of ten, but about one magnetic run in fifty ended in another state."}, "notes": ["The moments are spins alone, and a site's is that within a sphere whose radius is about 0.4 of its atom's shortest bond.", "In our tests on five chlorides and bromides, the gap in r²SCAN with a U was up to 1.5 eV too narrow. We have tested no fluoride, whose gap may be several eV too narrow."], "caution": "Some of these results are doubtful; see the notes after them.", "values": {"magnetic_order": "antiferromagnetic", "kind_of_order_is_decided_in_this_method": true, "net_moment_μB_per_formula_unit": 0.0, "site_moments_μB": {"Cr": [2.84, -2.84]}, "list_of_orders": [{"order": "the ground state's order (spins opposed in all of the Cr–Cr pairs at 3.02 Å, all at 3.11 Å and all at 4.82 Å)", "energy_meV_per_magnetic_atom": -133}, {"order": "spins opposed in all of the Cr–Cr pairs at 3.02 Å, all at 3.11 Å and none at 4.82 Å", "energy_meV_per_magnetic_atom": -130}, {"order": "spins opposed in none of the Cr–Cr pairs at 3.02 Å, none at 3.11 Å and half at 4.82 Å", "energy_meV_per_magnetic_atom": -128}, {"order": "spins opposed in all of the Cr–Cr pairs at 3.02 Å, none at 3.11 Å and none at 4.82 Å", "energy_meV_per_magnetic_atom": -114}, {"order": "parallel spins", "energy_meV_per_magnetic_atom": 0}]}, "structure": {"cell": {"a": 4.99, "b": 5.039, "c": 6.471, "alpha": 74.56, "beta": 85.32, "gamma": 80.86}, "sites": [["In", "2i", 0.1441, 0.2392, 0.3847], ["Cr", "2i", 0.4194, 0.7139, 0.1267], ["F", "2i", 0.2324, 0.0919, 0.0508], ["F", "2i", 0.3451, 0.6442, 0.8508], ["F", "2i", 0.497, 0.8015, 0.3855]], "relaxed_in": "r²SCAN+U+rVV10 (U = 1 eV on Cr)", "starting_structure": "a calculated one from the Alexandria database"}, "ground_state": {"method": "r²SCAN+U+rVV10", "program": "dft", "energy_above_hull_meV_per_atom": 154}, "notes_on_the_results": {"notes": ["By their coarse meshes of k-points, the list's energies can be several meV off.", "The crystal's relaxation began in space group C2/m with 10 atoms in the primitive cell, and didn't keep that symmetry.", "Spins are opposed in all of the Cr–Cr pairs at 3.02 Å and in all at 3.11 Å. The spins form alternating (010) layers, 2.1 to 2.8 Å apart.", "This is the lowest state found from 34 collinear starts. The list's distances and energies, per Cr, are from rougher runs with fewer k-points, on one structure close to the final one. With the two compared states relaxed and with the full k-points, this state lies 59 meV per Cr below parallel spins. Started afresh on this order's own structure, and relaxed, parallel spins lie 59 meV per Cr above it. The list leaves out further states, from −35 up. In the list, the state at 0 is a metal.", "Parallel spins gain 11.5 meV per Cr by a distortion that changes the crystal's symmetry, to which an opposed order led, and the comparison allows for that."]}}